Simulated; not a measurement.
{"formula": "Y3IrPdAl2Sn2", "space_group": "Amm2", "property": "optical response and colour of a metal", "method": {"name": "r²SCAN", "program": "our DFT code", "known_error": "In our tests on 21 metals, its reflectance near 633 nm missed the measured one by 4 percentage points in the median, but by 19 to 28 in copper, TiN and AuAl₂, and in an earlier test by 38 in VN."}, "notes": ["The spectrum is that of independent particles, without local fields or spin–orbit coupling. The free electrons' damping isn't calculated, but taken as 0.1 eV. The transitions between bands are smeared by 0.1 eV, and their lifetimes, which would smooth peaks and dips, are left out.", "A reflectance is a flat surface's at normal incidence, and the colour is that of its mirror reflection in daylight. They and ε are means over polarisations. The film is free-standing and has that mean ε, and the sunlight is AM1.5G. The sphere is far smaller than the wavelength, and a value for a range is a mean over photon energy.", "The lowest plasmon is taken as the first energy at which ε₁ rises through zero with an ε₂ under 2, or under 5 if that zero is sharp. The strongest peak of energy loss can lie far higher. Over 8 eV ε₁ often grazes zero, so the plasmon can be many eV wide, and another zero could have counted. Its energy hasn't been tested against measurement."], "structure": {"cell": {"a": 4.401, "b": 12.244, "c": 7.261}, "sites": [["Y", "2a", 0, 0, 0], ["Y", "4d", 0, 0.1895, 0.3948], ["Ir", "2a", 0, 0, 0.6328], ["Pd", "2b", 0.5, 0, 0.3551], ["Al", "4e", 0.5, 0.1079, 0.6889], ["Sn", "4e", 0.5, 0.1679, 0.0929]], "relaxed_in": "r²SCAN", "starting_structure": "a calculated one from the Open Quantum Materials Database"}, "values": {"unscreened_plasma_energy_of_free_electrons_eV": 3.06, "least_unscreened_plasma_energy_over_polarisations_eV": 2.74, "polarisation_of_plasmon_and_onset": "along c", "lowest_plasmon_eV": 14.33, "interband_onset_eV": null, "reflectance_percent": {"450 nm": 44, "550 nm": 48, "633 nm": 46, "650 nm": 46}, "permittivity_at_633_nm": {"ε1": 5.3, "ε2": 16}, "interband_ε2": {"0.5 eV": 32, "0.75 eV": 28, "1 eV": 30, "1.25 eV": 22, "1.5 eV": 17, "2 eV": 16, "3 eV": 13, "5 eV": 8.6}, "colour_CIELAB": {"L*": 74, "a*": -3, "b*": 2, "C*": 4}, "sunlight_absorbed_by_an_opaque_piece_percent": 50, "daylight_through_a_10_nm_film_percent": 26, "width_of_hyperbolic_range_eV": 0.0, "absorption_of_a_small_sphere_in_water_um2_per_um3": {"400 to 700 nm": 14, "700 to 1350 nm": 6.1}, "mean_interband_ε2_from_800_to_2500_nm": 25}, "ground_state": {"method": "r²SCAN", "program": "our DFT code", "energy_above_hull_meV_per_atom": 71, "magnetic_order": "none"}, "repeats": [{"of": "a metal's optical spectrum", "report": ["Where the record gives no value, any figure that this repeat has for it isn't a value either.", "Optical spectrum by independent particles, in VASP with r²SCAN, on the structure that r²SCAN relaxed in our DFT code, without local fields or spin–orbit coupling. It takes from our DFT code what the highest bands add to ε₁. The free electrons' damping isn't calculated, but taken as 0.1 eV. VASP smears the transitions by 0.25 eV, against 0.1 in our DFT code, so more of the lowest ones' absorption can show at 0.5 eV.", "The free electrons' plasma energy is 2.90 eV (2.6 along a, 2.6 along b and 3.4 along c). The plasmon is given for light polarised along c, where the crystal conducts best. That polarisation's ε₁ first rises through zero at 0.74 eV, but with an ε₂ of 30 that is too damped to count as a plasmon. The lowest zero that is sharp, or has little loss, is the plasmon at 14.31 eV.", "The transitions between bands give a mean ε₂ of 34 at 0.5 eV, 27 at 1 eV, 16 at 2 eV, 13 at 3 eV and 8.5 at 5 eV. For light polarised along c, their ε₂ is already over 1 at 0.3 eV, the lowest energy that is looked at, so no onset is given. A clear window, in which it stays under 1 just above the plasmon, is looked for only where the plasmon lies under 5 eV.", "At 633 nm (1.96 eV) the mean ε is 5.7 + 17i, which carries no surface plasmon at this wavelength, so that the quality −ε₁/ε₂ counts as 0, and a flat surface reflects 46%, as a mean over polarisations. By axis it reflects 45% along a, 46% along b and 48% along c, a contrast of 3 points.", "It reflects 45% at 450 nm, 47% at 550 nm and 47% at 650 nm, with a dip to 44% at 400 nm. In daylight that is a lightness L* of 74, with a* = −1 (red is positive and green negative) and b* = 2 (yellow is positive and blue negative), for a chroma of 2.", "An opaque piece absorbs 50% of sunlight (AM1.5G), and a free film 10 nm thick, with its ε averaged over directions, would pass 27% of daylight.", "A sphere of it in water, far smaller than the wavelength, has a cross-section for absorption, in μm² for each μm³, of 14 from 400 to 700 nm and 5.9 from 700 to 1350 nm, as means over photon energy. It has no strong, clear peak between 0.5 and 5 eV, but rises to 61 by 5 eV. The sphere's plasmon needs ε₁ near −3.5 and a small ε₂.", "From 800 to 2500 nm the transitions between bands give a mean ε₂ of 26. Within that range their ε₂ is 34 at 0.5 eV, 29 at 0.75 eV, 27 at 1 eV, 22 at 1.25 eV and 18 at 1.5 eV.", "From 3.66 eV to 4.26 eV, ε₁ is negative for one polarisation and positive for another, and that is the widest of several such stretches. But to count as hyperbolic it has to be larger in size than ε₂ in both, and no such range is 0.05 eV wide. Within that stretch it comes nearest at 3.84 eV, where ε is 1.3 + 12i along a, 0.13 + 13i along b and −1.5 + 14i along c.", "These values are from the mean of the spectra on several k-meshes, whose plasma energies are 2.8, 2.9 and 3.0 eV."]}], "notes_on_the_results": {"notes": ["The free electrons' plasma energy is 3.06 eV (2.7 along a, 2.8 along b and 3.6 along c). The plasmon is given for light polarised along c, where the crystal conducts best. That polarisation's ε₁ first rises through zero at 0.80 eV, but with an ε₂ of 29 that is too damped to count as a plasmon. The lowest zero that is sharp, or has little loss, is the plasmon at 14.33 eV.", "For light polarised along c, the ε₂ of the transitions between bands is already over 1 at 0.3 eV, the lowest energy that is looked at, so no onset is given. A clear window, in which it stays under 1 just above the plasmon, is looked for only where the plasmon lies under 5 eV.", "At 633 nm, depending on the polarisation, it reflects 44% along a, 45% along b and 48% along c, a contrast of 4 points.", "The absorption of a small sphere of it in water has no strong, clear peak between 0.5 and 5 eV, but rises to 60 μm² per μm³ by 5 eV. The sphere's plasmon needs ε₁ near −3.5 and a small ε₂.", "From 3.64 eV to 4.22 eV, ε₁ is negative for one polarisation and positive for another, and that is the widest of several such stretches. But to count as hyperbolic it has to be larger in size than ε₂ in both, and no such range is 0.05 eV wide. Within that stretch it comes nearest at 4.00 eV, where ε is 1.2 + 12i along a, −0.70 + 13i along b and −2.6 + 12i along c."]}, "run_times": {"this_property": ["Our DFT code, r²SCAN single point with independent-particle optics (9 atoms, 300 k-points, 150-point k-mesh for the optics, 133 bands, k·p interpolation between the k-points): 2.3 min on 4 vCPUs (AMD EPYC)."]}}